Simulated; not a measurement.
{"formula": "YMgPt2", "space_group": "P4/mmm", "property": "orbital make-up of the electronic states", "method": {"name": "r²SCAN, with Löwdin's projections of the states", "program": "our DFT code", "known_error": "In our tests on 61 crystals, our DFT code and VASP agreed within 0.05 eV on a centre and 1 point on a share nine times in ten, but another choice of orbitals often changes a share by 10 to 60% of itself, and typically moves a centre by 0.1 eV, or by 0.3 for an early metal's d and 0.7 for a metal's p."}, "notes": ["Our DFT code projects the states on free atoms' orbitals, made orthogonal by Löwdin's method, and our own script averages over energy, so counts and shares are approximate.", "A shell's centre is the mean energy of the middle 80% of its filled states, over all its element's atoms, and its marks are the means around their 10% and 90% points. Its count includes its share of the bonds, so a formally empty shell has one too.", "Energies are from the Fermi level, and states are counted down to −12 eV, or −17 for Y 4d. A shell may have gaps between its marks, so its centre is a mean and needn't be a level. Weight in a distant band can pull a mark far out, and the centre too.", "Densities of states are of both spins, and are converged to about 5%, except beside narrow peaks and in dips. Those at the Fermi level are averaged over about 0.1 eV, so beside a steep edge they take in its tail.", "The d shell of Y is wide enough to take in part of the neighbours' states, so its weight in the filled states and at the Fermi level can be too high.", "These states are calculated without spin–orbit coupling, which would split Pt 5d."], "caution": "Some of these results are doubtful; see the notes after them.", "values": {"filled_shells": {"Y 4d": {"electrons_per_atom": 2.1, "centre_eV": -3.12, "lower_mark_eV": -5.1, "upper_mark_eV": -0.7}, "Pt 5d": {"electrons_per_atom": 9.2, "centre_eV": -3.38, "lower_mark_eV": -4.6, "upper_mark_eV": -2.0}}, "states_at_the_fermi_level_per_eV_per_atom": 0.32, "mean_states_per_eV_per_atom_in_ranges_from_the_fermi_level": {"−1.5 to 0 eV": 0.34, "−0.3 to 0 eV": 0.34, "0 to 0.3 eV": 0.36, "0 to 1.5 eV": 0.44}, "shares_at_the_fermi_level_percent": {"Pt 5d": 32, "Y 4d": 26, "the rest": 42}, "states_at_the_fermi_level_per_eV_per_atom_of_its_element": {"Y 4d": 0.34, "Pt 5d": 0.21}}, "structure": {"cell": {"a": 3.397, "c": 6.409}, "sites": [["Y", "1a", 0, 0, 0], ["Mg", "1b", 0, 0, 0.5], ["Pt", "2h", 0.5, 0.5, 0.2742]], "relaxed_in": "r²SCAN", "starting_structure": "a calculated one from the Alexandria database"}, "ground_state": {"method": "r²SCAN", "program": "our DFT code", "energy_above_hull_meV_per_atom": 62, "magnetic_order": "none"}, "notes_on_the_results": {"notes": ["Within 1.5 eV of the Fermi level the density of states, per eV and atom and averaged over about 0.1 eV, is highest (0.61) at the upper end of that range. Within 1.5 eV of the Fermi level it is lowest (0.28) at −0.45 eV.", "The rest of the states lies in shells that aren't named, such as most elements' outer s, or in no orbital, as between the atoms. At the Fermi level it is so large that the named shells are a poor description. Most metals' empty p shells aren't projected on, so their neighbours' counts and shares take in part of that weight."]}, "run_times": {"this_property": ["Our DFT code, r²SCAN single point with density of states (4 atoms, 726 k-points, 3,610-point k-mesh for the density of states): 17 s on 4 vCPUs (AMD EPYC)."]}}